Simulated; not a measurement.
{"formula": "RbNaRhCl6", "space_group": "P312", "property": "effective masses", "method": {"name": "r²SCAN+rVV10 without spin–orbit coupling or phonons, as the bare bands' conductivity masses, averaged over each edge's carriers at 300 K", "program": "The DFT code and BoltzTraP2 26.3.1", "known_error": "Our tests don't cover masses that fail their checks, or that are from a gap under 0.1 eV."}, "notes": ["Carrier masses, by BoltzTraP2 on the DFT code's bands in r²SCAN+rVV10 without spin–orbit coupling, whose gap is 0.07 eV. They are averaged over the carriers in all of a band edge's valleys at 300 K, with one relaxation time. The figures in these notes are only a guide, and aren't given as values.", "Values are capped at 50 mₑ. A heavier mass is only rough, and the interpolation's noise can make it far too light.", "The remaining notes are on the crystal's structure and ground state.", "Without a U, the gap in r²SCAN+rVV10 of a compound with moments on an open d shell can be several times too narrow.", "r²SCAN+rVV10 can choose the wrong magnetic order, or give one to a crystal that really has none."], "caution": "Some of these results are doubtful; see the notes after them.", "structure": {"cell": {"a": 6.709, "c": 6.842}, "sites": [["Rb", "1a", 0, 0, 0], ["Na", "1d", "1/3", "2/3", 0.5], ["Rh", "1f", "2/3", "1/3", 0.5], ["Cl", "6l", 0.3875, 0.0471, 0.6963]], "relaxed_in": "r²SCAN+rVV10", "starting_structure": "a calculated one from the Alexandria database"}, "values": {"electron_mass_mₑ": null, "hole_mass_mₑ": null}, "ground_state": {"method": "r²SCAN+rVV10", "program": "dft", "energy_above_hull_meV_per_atom": 99, "magnetic_order": "antiferromagnetic", "kind_of_order_is_decided_in_this_method": false}, "notes_on_the_results": {"notes": ["Electrons: 1.83 mₑ in the ab plane and 470 along c, with a harmonic mean of 2.74. Their density-of-states mass, with all bands and valleys, is 2.73 mₑ. At the edge's own wavevector, the next band of its spin lies 2.20 eV higher. Among the states within 0.1 eV of the edge, that vertical distance falls to about 2.05 eV.", "Holes: 5.39 mₑ in the ab plane and 140 along c, with a harmonic mean of 7.93. Their density-of-states mass, with all bands and valleys, is 9.63 mₑ. At the edge's own wavevector, the next band of its spin lies 0.29 eV lower. Among the states within 0.1 eV of the edge, that vertical distance falls to about 0.08 eV.", "The magnetic cell is twice as large as the crystal's primitive cell. That folds the bands, so the next band can be the same one, brought from another wavevector.", "With a gap under 0.1 eV the masses are unsure, since a slight error in the levels could close it, or change a light mass greatly.", "The remaining notes are on the crystal's structure and ground state.", "The magnetic order is undecided, since the lowest states are too close to rank with confidence.", "The Rh ions lie on a symmetry axis and, by a rough count from the net moment, may have their d level partly filled. Uniform strains that split it led to no clearly lower state, but no run started from a Jahn–Teller distortion that alternates from ion to ion. So r²SCAN+rVV10 could have missed a gap that needs such a distortion, or an order of the orbitals or charges.", "The ground state leaves out spin–orbit coupling, which is strong on Rh, and can change or remove the moments, and with them the order and any gap."]}, "run_times": {"this_property": ["r²SCAN+rVV10 single point with band energies, 4 runs (18 atoms, 256 k-points, spin-polarised): from 54 s (bands at 17 k-points) to 3.9 min (bands at 320 k-points) on 16 vCPUs (Intel Xeon), summing to 8.9 min.", "BoltzTraP2, band interpolation and Boltzmann transport (18 atoms, 10 bands, 98 irreducible k-points): 3 s on 4 vCPUs (AMD EPYC).", "Together these used 2.4 vCPU-hours."]}}